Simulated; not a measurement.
{"formula": "AlTi4N3", "space_group": "P6_3/mmc", "property": "dilute substitutional solute", "of": {"solute": "Cu"}, "method": {"name": "r²SCAN supercell, relaxed in a fixed cell and corrected for its strain", "program": "dft", "known_error": "In pure non-magnetic metals, plain r²SCAN missed 22 measured heats of solution by 0.13 eV on average and up to 0.5, 32 changes of volume by 0.6 Å³ and up to 3.8, with transition metals' the worst, and 18 bindings with a vacancy by 0.07 eV and up to 0.2, and all three heats at saturation were 0.3 to 0.7 eV too high; no compound was checked."}, "notes": ["One atom of Cu took the place of one of Al or Ti or N in a supercell of 144 atoms that repeats every 8.9 Å, and the atoms were relaxed in the fixed cell. Each of five unlike sites was calculated.", "An element's sites are numbered in the order in which the structure lists them."], "caution": "The crystal's structure or ground state is in some doubt; see the notes after the results.", "values": {"replaces": "Al", "heat_of_solution_from_its_element_eV": 0.55, "chemical_potential_of_the_replaced_atom_for_that_heat_from_its_element_eV": -0.69, "heat_of_solution_at_saturation_eV": 0.65, "change_of_volume_Å3_per_solute_atom": -1.0}, "structure": {"cell": {"a": 2.98, "c": 23.405}, "sites": [["Al", "2c", "1/3", "2/3", 0.25], ["Ti", "4e", 0, 0, 0.1544], ["Ti", "4f", "1/3", "2/3", 0.0539], ["N", "2a", 0, 0, 0], ["N", "4f", "1/3", "2/3", 0.6052]], "relaxed_in": "r²SCAN", "starting_structure": "a measured one from the Crystallography Open Database"}, "ground_state": {"method": "r²SCAN", "program": "dft", "energy_above_hull_meV_per_atom": 0, "magnetic_order": "none"}, "notes_on_the_results": {"notes": ["Its heat of solution on Al is 0.55 eV, counted from fcc Cu (space group Fm-3m). That is for the growth of the host that favours the solute most, with a chemical potential, counted from the element at 0 K, of −0.69 eV for Al, in equilibrium with solid Ti₆N₅ from Alexandria and solid Ti₂AlN from the Materials Project. The heat would be 2.30 eV on Ti1, 3.49 eV on N1, 3.75 eV on N2 and 3.92 eV on Ti2, in the growth that favours each. So those differences needn't be site preferences. The Cu prefers the site of Al to that of Ti1 by 2.30 eV where the host is grown poorest in Al or N, and the site of Al to that of Ti1 by 1.48 eV where it is poorest in Ti. At saturation the heat on Al is 0.65 eV, with chemical potentials, counted from the elements at 0 K, of −0.07 eV for Cu and −0.66 eV for Al, in equilibrium with solid Ti₆N₅ from Alexandria, solid Cu₂TiAl from the Materials Project and solid Ti₃CuAl₂N (structure by analogy). That heat depends on how stable solid Ti₆N₅ and solid Ti₃CuAl₂N really are, for which only a predicted structure was used. The higher the heat at saturation, the less dissolves.", "With the Cu on Al, relaxing moves the nearest atoms: 6 Ti by under 0.01 Å; 6 Al by 0.07 Å inwards. The Cu stays on the site, and as nearest neighbours has 6 Ti at 2.83 Å and 6 Al at 2.91 Å. By the cell's stress and the host's bulk modulus, each atom of Cu would shrink the crystal by 1.0 Å³, or 9% of a mean atom's volume. The Cu has next to no moment.", "On Ti1 the Cu would change the volume by +0.2 Å³, ends 0.53 Å off the site, and has 3 Al at 2.46 Å and 3 N at 2.47 Å. On N1 it would change the volume by +10.3 Å³, and has 6 Ti at 2.28 Å. On N2 it would change the volume by +12.0 Å³, and has 6 Ti at 2.21 to 2.38 Å. On Ti2 it would change the volume by +0.7 Å³, and has 6 N at 2.16 to 2.21 Å.", "No site between the atoms was calculated. Each cell was relaxed again after the Cu had been pushed 0.3 Å off its place, so that no symmetry could hold it. That gained no more than 0.02 eV. A lower form may still have been missed. Zero-point motion and the entropy of vibrations are left out.", "The remaining notes are on the crystal's structure and ground state.", "The ground state's bands, in r²SCAN, touch or overlap only slightly, and that functional can close a real gap."]}, "run_times": {"this_property": ["Choice of a supercell, 2 runs: 2 s each on 16 vCPUs (AMD EPYC).", "r²SCAN single point (16 atoms, 1,323 k-points): 15 s on 4 vCPUs (AMD EPYC 9R45).", "r²SCAN single point, 12 runs: from 10 s (16 atoms, 1,323 k-points) to 4.5 min (144 atoms, 147 k-points) on 16 vCPUs (AMD EPYC), summing to 29 min.", "r²SCAN relaxation in a fixed cell, 15 runs (144 atoms, 18 k-points): from 48 s (4 steps) to 4.3 min (5 steps) on 16 vCPUs (AMD EPYC), summing to 37 min.", "Together these used 18 vCPU-hours.", "Its runs, timed or not, include those on the perfect crystal, but not any shared ones behind its elements' energies and its competing phases."]}}